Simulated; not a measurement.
{"formula": "TiNiP", "space_group": "P-62m", "property": "relaxed structure and formation energy", "method": {"name": "r²SCAN", "program": "dft", "known_error": "On compounds other than oxides and halides in our tests, it missed measured formation enthalpies by 0.06 eV per atom and volumes by 1.6% on average. Its competing phases and elements may have used any of our builds. Put on one zero, their energies agreed within 0.13 meV per atom in nine of ten, but about one magnetic run in fifty ended in another state."}, "notes": ["A learned potential took the relaxation's first steps, and DFT finished it. No distortion of lower symmetry was looked for, except any that an order of spins or orbitals brings, so the crystal may be unstable against one.", "The hull is built from a list of measured and predicted phases of these elements, in the same method. Most of those were relaxed by a learned potential and then loosely by DFT, which in a few left the potential's cell as it was.", "In our tests the cohesive energies of 22 transition metals missed by 0.4 eV per atom on average, and a compound carries its elements' errors in proportion.", "The states at the Fermi level are averaged over about 0.1 eV.", "A label such as P1 counts that element's sites, in the structure's order.", "The formation energy is relative to ω-Ti (lower in r²SCAN than its usual form), ferromagnetic fcc Ni and black P (measured enthalpies usually start from red P or else from white P, which lies higher)."], "caution": "Some of these results are doubtful; see the notes after them.", "values": {"formation_energy_eV_per_atom": -1.091, "energy_above_hull_meV_per_atom": 40, "cohesive_energy_eV_per_atom": 5.33, "band_gap_eV": 0.0, "states_at_fermi_level_per_eV_per_atom": 0.57, "unenhanced_sommerfeld_coefficient_mJ_per_K2_per_mol_of_atoms": 1.35, "density_g_per_cm3": 6.15, "volume_Å3_per_atom": 12.38, "magnetic_order": "ferromagnetic", "kind_of_order_is_decided_in_this_method": true, "net_moment_μB_per_formula_unit": 0.45, "dimensions_of_bonding": 3, "is_polar": false, "nearest_neighbours_Å": {"Ni–P": 2.27, "Ti–P": 2.45}, "neighbours": {"Ti": "5 P (1 at 2.45 and 4 at 2.55 Å), 6 Ni (2 at 2.70 and 4 at 2.80 Å) and 4 Ti at 3.14 Å", "Ni": "4 P (2 at 2.27 and 2 at 2.36 Å), 2 Ni at 2.64 Å and 6 Ti (2 at 2.70 and 4 at 2.80 Å) [NiP₄ tetrahedron, angles 99 to 115°]", "P1": "6 Ni at 2.36 Å and 3 Ti at 2.45 Å [PNi₆Ti₃ tricapped trigonal prism]", "P2": "3 Ni at 2.27 Å and 6 Ti at 2.55 Å [PNi₃Ti₆ tricapped trigonal prism]"}, "lowest_mixture_of_other_formulas": [{"formula": "Ti3Ni5P4", "space_group": "Pm", "share_of_atoms": 0.714, "formation_energy_eV_per_atom": -0.972, "structure_is_by_analogy": true}, {"formula": "Ti3P2", "space_group": "Pnma", "share_of_atoms": 0.238, "formation_energy_eV_per_atom": -1.274, "structure_is_by_analogy": true}, {"formula": "TiNi3", "space_group": "P6_3/mmc", "share_of_atoms": 0.048, "formation_energy_eV_per_atom": -0.465, "structure_is_from": "the Materials Project"}], "energy_above_that_mixture_meV_per_atom": -71}, "structure": {"cell": {"a": 5.984, "c": 3.592}, "sites": [["Ti", "3f", 0.4093, 0, 0], ["Ni", "3g", 0.7453, 0, 0.5], ["P", "1a", 0, 0, 0], ["P", "2d", "1/3", "2/3", 0.5]], "relaxed_in": "r²SCAN", "before_relaxation": {"source": "a calculated one from the Alexandria database", "space_group": "P-62m", "cell": {"a": 6.024, "c": 3.602}, "sites": [["Ti", "3f", 0.41, 0, 0], ["Ni", "3g", 0.7457, 0, 0.5], ["P", "1a", 0, 0, 0], ["P", "2d", "1/3", "2/3", 0.5]]}}, "notes_on_the_results": {"notes": ["Through its 5 P, Ti shares edges with 6 Ti and 6 Ni, and corners with 10 Ti (Ti–P–Ti 120 to 138°) and 6 Ni. Through its 4 P, Ni shares edges with 6 Ti and 2 Ni, and corners with 6 Ti and 10 Ni (Ni–P–Ni 99 to 142°).", "The crystal lies 40 meV per atom above another structure of this formula, one from the Materials Project in space group Pnma. That structure has a formation energy of −1.131 eV per atom and 12.3 Å³ per atom, and is listed with 12 atoms in its primitive cell. On its own mesh of k-points, that structure's gap is zero in r²SCAN. The Materials Project or the COD lists a sample in that space group.", "The relaxed crystal is itself among the listed phases, one built by analogy with a form of TiMnP.", "DFT often gives a metal weak moments that the real one lacks, so this one's may not be real."]}, "run_times": {"relaxation_and_ground_state": ["The learned potential PET-OMat, first guess at the structure, which DFT may not use (9 atoms): 7 s on 4 vCPUs (AMD EPYC).", "r²SCAN single point, 8 runs (9 atoms): from 15 s (539 k-points, light settings) to 44 s (1,134 k-points, spin-polarised) on 4 vCPUs (Intel Xeon), summing to 3.3 min.", "r²SCAN single point, 5 runs (18 atoms, spin-polarised): from 11 s (294 k-points, light settings) to 39 s (288 k-points, light settings) on 16 vCPUs, summing to 2.3 min.", "r²SCAN relaxation, 2 runs (spin-polarised): 17 s (9 atoms, 396 k-points, 6 steps) and 58 s (18 atoms, 294 k-points, 4 steps) on 16 vCPUs (Intel Xeon).", "r²SCAN single point with band energies (9 atoms, 1,134 k-points, bands at 180 k-points, spin-polarised): 29 s on 16 vCPUs (Intel Xeon).", "Together these used 78 vCPU-minutes."]}}